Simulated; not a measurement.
{"step": "RuCp2* → Ru(cyclo[CCHCHCHCH])(Cp)* + H*", "covered_by": "CO*, 12 in the cell, or 7.5 a nm²", "abbreviations": {"Cp": "cyclopentadienyl, C5H5"}, "face": "Ru(0001)", "about": "Part of a network of reactions for the thermal atomic layer deposition of Ru on itself. The slab was cut from the crystal at rev-vdW-DF2's lattice (a = 2.711, c = 4.276 Å), and is 6.4 Å thick, with its lowest 50% of atoms held. In rev-vdW-DF2's tests of this slab with Cl, CO and an adatom, a finer k-mesh than the energies' moved an energy of adsorption by up to 0.01 eV (0.5%), a wider cell (where the site was the same) by 0.01 eV (0.6%), and more held layers by 0.07 eV (3.3%), where the percentages are of those energies' mean size.", "method": "Plane-wave PAW DFT in our DFT code. rev-vdW-DF2 made the structures and vibrations, from starts that learned potentials proposed, and r²SCAN+rVV10, optB88-vdW and RPBE are single points on those structures. optB88-vdW is close kin to rev-vdW-DF2, so their agreement shows little. RPBE has no dispersion, so it binds large fragments too weakly, to the slab and to each other. A star marks what is adsorbed. Energies are electronic, with no zero-point energy unless they say so. PET-MAD ran with D3 dispersion. The slab is Ru100, with its lowest 50 atoms held, in a cell of 1.59 nm² by 27.5 Å, with a dipole correction. Its k-mesh is 2×2 shifted for structures and 3×3 shifted for energies, which are extrapolated from a Gaussian smearing of 0.2 eV. Each energy had a search for lower electronic states. rev-vdW-DF2's also tested for a magnet, and the other methods have spin only where it found one. In a bond or a structure the slab's atoms are marked (s) and the layer's (l), and z is from the slab's highest atom under the layer alone. Atoms count as bonded within 1.22 times the sum of their covalent radii plus 0.1 Å, and hollows of different stacking aren't told apart. Wavenumbers are with the slab held still, so by the reduced mass the stretch of a bond to one of its atoms is too low, by up to about half where that atom is much the lighter. The layer is held still too, so the stretch of a heavy atom's bond to one of its light atoms can be several times too low. The layer's copies are spectators, and whatever the equation names is added to them. Every structure has that same count, which stay whole on the slab but are arranged anew, and its energy is taken against the layer alone, as its own search arranged it, which needn't be the lowest way. What is added can squeeze the spectators into the rest of a small cell, which can cost more than on a wide face at this coverage. Only a metal atom that is added, bare or in a complex, may bond to spectators, and not if one of its ligands is their like. Any other bond to one counts as another species, and so as another step. Whether such a layer would form, or last at a process's temperature, isn't tested here. Each reactant and product is at its lowest found, in a cell of its own with the whole layer. But RuCp2* was sought by landing the free molecule, so a lower form may lie behind a barrier. A path may pass through such a form, and the values still count from the given one.", "the_layer_alone_in_rev-vdW-DF2": {"copies_by_their_bonds": {"C to 1 Ru": 9, "C to 3 Ru": 3}}, "search": "The learned potential PET-MAD began 18 scans and 40 guesses with the bonds half made, tried tops in 64 further arrangements of the spectators, and refined the lowest. DFT tried 2 of its lowest paths, and a lower one may exist. Moves between sites, of the spectators too, are taken to be faster than the step.", "known_errors": ["Against 15 barriers of small molecules on Ru, Rh, Ir and NiAl, derived from measurements (three are those of functionals that match molecular beams, one of them RPBE), the mean absolute error was 0.41 eV (46% of the mean size) in rev-vdW-DF2, 0.50 (55%) in r²SCAN+rVV10, 0.35 (39%) in optB88-vdW and 0.16 (18%) in RPBE. On average rev-vdW-DF2 put the 7 from the gas 0.56 eV (77%) too low, the 5 splittings on the surface 0.29 eV (31%) too low and the 3 recombinations 0.28 eV (22%) too high. In rev-vdW-DF2, 29 differences between them of over 0.2 eV (0.87 on average) were 58% off, and 86% had the right sign. So rev-vdW-DF2 missed our pass mark (0.2 eV and 25%, with differences under 50% off and 85% right in sign). RPBE met it. Trends between faces are barely tested. No measured case had a halogen, a precursor or a large ligand, or was on Mo or a silicide.", "In all 26 whole reactions that were checked against tabulated enthalpies (of metal halides, carbonyls and RuO₄), all four methods put the way from the gaseous precursor to the film too far uphill, by a mean 1.6 to 1.9 eV a molecule (47% to 57% of the mean size). Their spread doesn't show this error, and how it's shared among the steps is unknown.", "That check is of clean faces. Among spectators only two values were checked, water's binding among O on Ru and CO's barrier to burning among O on Rh (with 0.44 of a layer, against the measured 0.5), and the mean absolute error was 0.18 eV (20% of the mean size) in rev-vdW-DF2, 0.33 (37%) in r²SCAN+rVV10, 0.18 (21%) in optB88-vdW and 0.27 (30%) in RPBE. These are too few for a pass.", "A lower arrangement may exist. A fragment that is no step's reactant has seldom had such a start.", "Of 161 random states and tops on covered faces, a search twice as long from another seed found one lower by over 0.1 eV for 29 (18%), by 1.12 eV at most, and only a higher one for 25. It found one for 1 of the 2 that had none.", "In 14 random cases with no spin in the narrower cells, VASP's r²SCAN+rVV10 gave the saddles' heights over their two ends within 0.008 eV of this program's on average (1.0% of their mean size), and 0.04 eV at worst."], "outcome": "The top is a saddle that was converged on DFT's forces, with a negative curvature along its mode. DFT relaxations from its two sides gave the structures before and after it. Those could stop at 0.05 eV/Å, so either may be a shelf and no true minimum.", "top_above_the_reactants_eV": {"covered": {"rev-vdW-DF2": 0.42, "r²SCAN+rVV10": 0.46, "optB88-vdW": 0.48, "RPBE": 0.55, "range": "0.13 eV, 27% of their mean size (0.06 eV without RPBE)"}, "clean": {"rev-vdW-DF2": 0.27, "r²SCAN+rVV10": 0.28, "optB88-vdW": 0.31, "RPBE": 0.23}}, "top_above_the_free_molecule_eV": {"covered": {"rev-vdW-DF2": -1.13, "r²SCAN+rVV10": -1.35, "optB88-vdW": -0.94, "RPBE": 1.7, "range": "3.05 eV, 238% of their mean size (0.41 eV without RPBE)", "signs": "differ, but only by RPBE's"}, "clean": {"rev-vdW-DF2": -0.85, "r²SCAN+rVV10": -1.15, "optB88-vdW": -0.76, "RPBE": 0.75}}, "rise_of_the_top_from_the_clean_face_eV": {"rev-vdW-DF2": -0.28, "r²SCAN+rVV10": -0.2, "optB88-vdW": -0.18, "RPBE": 0.95, "range": "1.23 eV, 306% of their mean size (0.10 eV without RPBE)", "signs": "differ, but only by RPBE's"}, "rates": {"about": "By transition-state theory, at kT/h over the highest in free energy of the top and the two sides, with no tunnelling, diffusion or count of equivalent paths. Where two fragments meet, a constant is per site, and is to be multiplied by both coverages. The adsorbate's atoms vibrate harmonically on a rigid slab, with imaginary modes and those under 50 cm⁻¹ raised to that, which understates the entropy of what is loosely bound. They leave out the layer's own vibrations and the entropy of its arrangements. The products apart have no energy here, so no rise to them is counted.", "°C": [200, 300, 400], "forward": {"rev-vdW-DF2_zero_point_change_to_the_top_eV": -0.17, "rev-vdW-DF2_prefactor_over_the_top_at_300_°C_per_s": "5.7e+12", "log10_rate_constant_per_s": {"rev-vdW-DF2": [10.0, 10.6, 11.0], "r²SCAN+rVV10": [9.5, 10.2, 10.6], "optB88-vdW": [9.4, 10.0, 10.5], "RPBE": [8.6, 9.4, 10.0], "range": [1.4, 1.2, 1.0], "range_without_RPBE": [0.6, 0.6, 0.5]}}, "from_the_gas": {"about": "Of an ideal gas that is trapped at every collision, and then either leaves or takes this step, on 15 sites a nm². It assumes a free way to where the path begins, which may be a ready hole in the layer, so the real chance may be orders of magnitude lower.", "collisions_per_site_and_s_at_10_Pa": [5300.0, 4800.0, 4500.0], "log10_chance_per_collision_if_the_way_in_is_free": {"rev-vdW-DF2": [0.0, 0.0, 0.0], "r²SCAN+rVV10": [0.0, 0.0, 0.0], "optB88-vdW": [0.0, 0.0, 0.0], "RPBE": [-20.9, -17.8, -15.6], "range": [20.9, 17.8, 15.6], "range_without_RPBE": [0.0, 0.0, 0.0]}}}, "in_rev-vdW-DF2": {"apart": {"RuCp2*": "C to 1 Ru (×3)", "H*": "H to 3 Ru"}, "along_the_path": {"before": {"eV_against_the_top_on_the_structures_mesh": -0.29, "parting_C14–H15_Å": 1.16, "bonded": "C to 1 Ru (×2); C to 2 Ru; H to 1 Ru"}, "top": {"eV_against_the_top_on_the_structures_mesh": 0.0, "parting_C14–H15_Å": 1.59, "bonded": "C to 1 Ru (×2); C to 3 Ru; H to 1 Ru"}, "after": {"eV_against_the_top_on_the_structures_mesh": -0.69, "parting_C14–H15_Å": 2.66, "bonded": "C to 1 Ru (×2); C to 3 Ru; H to 3 Ru"}}, "at_the_top": {"bonds_to_the_slab_Å": {"C12–Ru(s)": [2.39], "C14–Ru(s)": [2.08, 2.38, 2.45], "H15–Ru(s)": [1.68], "C16–Ru(s)": [2.34]}, "own_bonds_Å": {"Ru1–C2": 2.21, "Ru1–C4": 2.21, "C2–C4": 1.43, "Ru1–C6": 2.19, "C4–C6": 1.43, "Ru1–C8": 2.17, "C6–C8": 1.43, "Ru1–C10": 2.18, "C2–C10": 1.43, "C8–C10": 1.43, "Ru1–C12": 2.2, "Ru1–C14": 2.22, "C12–C14": 1.5, "Ru1–C16": 2.18, "C14–C16": 1.5, "Ru1–C18": 2.19, "C16–C18": 1.45, "Ru1–C20": 2.19, "C12–C20": 1.44, "C18–C20": 1.42}, "bader_charge_e": 0.18, "bader_charges_e": {"Ru1": 0.67, "C2": -0.09, "C4": -0.09, "C6": -0.09, "C8": -0.09, "C10": -0.09, "C12": -0.21, "C14": -0.33, "C16": -0.24, "C18": -0.09, "C20": -0.08}, "work_function_eV": {"the_layer_alone": 6.45, "with_it": 5.39}, "wavenumbers_cm-1": "812i 40 48 64 81 87 139 145 197 201 320 340 373 397 401 437 447 504 542 586 590 703 749 778 784 816 817 821 833 841 853 884 898 912 918 991 993 998 1033 1039 1041 1044 1047 1102 1217 1240 1261 1332 1343 1346 1371 1399 1401 1686 3072 3123 3134 3136 3142 3151 3153 3161 3162", "to_the_nearest_spectators_Å": ["H17–O(l) 2.20", "H21–O(l) 2.59", "H3–O(l) 2.61"], "structure_Å": "Ru1 0.00 0.00 3.84; C2 1.18 -1.67 4.66; H3 1.47 -2.54 4.09; C4 1.93 -0.47 4.81; H5 2.89 -0.26 4.35; C6 1.18 0.43 5.63; H7 1.48 1.43 5.93; C8 -0.04 -0.23 6.00; H9 -0.84 0.19 6.62; C10 -0.05 -1.53 5.40; H11 -0.84 -2.27 5.47; C12 0.01 1.52 2.25; H13 0.91 2.13 2.26; C14 -0.13 0.16 1.63; H15 1.01 -0.95 1.63; C16 -1.40 -0.38 2.22; H17 -1.68 -1.43 2.26; C18 -1.97 0.61 3.10; H19 -2.90 0.49 3.64; C20 -1.11 1.75 3.14; H21 -1.28 2.66 3.70; Ru(s) -0.37 1.79 -0.09; Ru(s) -1.72 -0.51 -0.10; Ru(s) 0.97 -0.53 0.01; O(l) -1.60 -3.61 2.62; O(l) -3.24 4.01 2.68; O(l) 3.52 -2.07 2.54"}}, "notes": ["In RPBE the reactant lies above the free molecule at this structure, so barriers and rates from that state mean little there."], "doubts": ["The barrier to getting through the layer from the gas has no estimate here, and may be what limits this step."], "run_times": ["a search for a fragment's layers with the learned potential PET-MAD (162 atoms): 6,387 s on 16 vCPUs (Intel Xeon).", "anneals by molecular dynamics, and relaxations with a learned potential, and not DFT (124 atoms): 108 s on one shared H100.", "relaxations with a learned potential, and not DFT (124 atoms): 2 s on one shared H100.", "rev-vdW-DF2 relaxation of a slab in our DFT code, 4 runs (124 atoms): 232 to 694 s each on 16 vCPUs (AMD EPYC).", "rev-vdW-DF2 single point on a slab in our DFT code, with a search for lower electronic states, 3 runs (124 atoms): 91 to 3,045 s each on 16 vCPUs (AMD EPYC, Intel Xeon).", "a search for a fragment's poses with the learned potential PET-MAD (121 atoms): 428 s on 16 vCPUs (AMD EPYC).", "a search for a step's saddles with the learned potential PET-MAD, 2 runs (121 to 145 atoms): 1,082 to 2,407 s each on 16 vCPUs (AMD EPYC).", "a search for a fragment's poses among spectators with the learned potential PET-MAD (145 atoms): 729 s on 16 vCPUs (Intel Xeon).", "rev-vdW-DF2 search for a saddle and its ends in our DFT code, with the learned potential PET-MAD choosing the steps (145 atoms): 2,160 s on 16 vCPUs (AMD EPYC).", "r²SCAN+rVV10 single point on a slab in our DFT code, with a search for lower electronic states, 2 runs (124 to 145 atoms): 776 to 1,275 s each on 16 vCPUs (AMD EPYC, Intel Xeon).", "optB88-vdW single point on a slab in our DFT code, with a search for lower electronic states, 2 runs (124 to 145 atoms): 215 to 437 s each on 16 vCPUs (Intel Xeon).", "RPBE single point on a slab in our DFT code, with a search for lower electronic states, 2 runs (124 to 145 atoms): 204 to 228 s each on 16 vCPUs (Intel Xeon).", "a run of our DFT code that needed more memory (145 atoms): 1,004 s on 16 vCPUs (Intel Xeon).", "rev-vdW-DF2 single point on a slab in our DFT code, with a search for lower electronic states (145 atoms): 569 s on 32 vCPUs (Intel Xeon).", "rev-vdW-DF2 force constants of an adsorbate by finite differences in our DFT code, 4 runs (145 atoms): 1,204 to 3,002 s each on 16 vCPUs (AMD EPYC, Intel Xeon)."]}